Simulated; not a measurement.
{"formula": "Ti4RhGa3", "space_group": "P4/mmm", "property": "optical response and colour of a metal", "method": {"name": "r²SCAN", "program": "dft", "known_error": "In our tests on 21 metals, its reflectance near 633 nm missed the measured one by 4 percentage points in the median, but by 19 to 28 in copper, TiN and AuAl₂, and in an earlier test by 38 in VN."}, "notes": ["The spectrum is that of independent particles, without local fields or spin–orbit coupling. The free electrons' damping isn't calculated, but taken as 0.1 eV. The transitions between bands are smeared by 0.1 eV, and their lifetimes, which would smooth peaks and dips, are left out.", "A reflectance is a flat surface's at normal incidence, and the colour is that of its mirror reflection in daylight. They and ε are means over polarisations. The film is free-standing and has that mean ε, and the sunlight is AM1.5G. The sphere is far smaller than the wavelength, and a value for a range is a mean over photon energy.", "These are the figures of the magnetic order that is given, and can change much with that order. The plasma energy and colour can be far off if the moments are false. Its magnetic order, with its orbitals, has less symmetry than the structure, and so adds to any difference between polarisations. Domains, or warmth, would average that part out.", "The lowest plasmon is taken as the first energy at which ε₁ rises through zero with an ε₂ under 2, or under 5 if that zero is sharp. The strongest peak of energy loss can lie far higher. Over 8 eV ε₁ often grazes zero, so the plasmon can be many eV wide, and another zero could have counted. Its energy hasn't been tested against measurement."], "caution": "The crystal's structure or ground state is in some doubt; see the notes after the results.", "values": {"unscreened_plasma_energy_of_free_electrons_eV": 3.61, "least_unscreened_plasma_energy_over_polarisations_eV": 3.35, "polarisation_of_plasmon_and_onset": "across c", "lowest_plasmon_eV": 15.13, "interband_onset_eV": null, "reflectance_percent": {"450 nm": 49, "550 nm": 55, "633 nm": 59, "650 nm": 59}, "permittivity_at_633_nm": {"ε1": -3.3, "ε2": 25}, "interband_ε2": {"0.5 eV": 56, "0.75 eV": 50, "1 eV": 39, "1.25 eV": 34, "1.5 eV": 31, "2 eV": 24, "3 eV": 14, "5 eV": 10}, "plasmonic_quality_−ε1/ε2_at_633_nm": 0.13, "colour_CIELAB": {"L*": 79, "a*": 1, "b*": 6, "C*": 7}, "sunlight_absorbed_by_an_opaque_piece_percent": 41, "daylight_through_a_10_nm_film_percent": 23, "width_of_hyperbolic_range_eV": 0.0, "absorption_of_a_small_sphere_in_water_um2_per_um3": {"400 to 700 nm": 15, "700 to 1350 nm": 4.5}, "mean_interband_ε2_from_800_to_2500_nm": 41}, "structure": {"cell": {"a": 3.318, "c": 11.224}, "sites": [["Ti", "2g", 0, 0, 0.1229], ["Ti", "2g", 0, 0, 0.3756], ["Rh", "1c", 0.5, 0.5, 0], ["Ga", "1d", 0.5, 0.5, 0.5], ["Ga", "2h", 0.5, 0.5, 0.2462]], "relaxed_in": "r²SCAN", "starting_structure": "a calculated one from the Alexandria database"}, "ground_state": {"method": "r²SCAN", "program": "dft", "energy_above_hull_meV_per_atom": 122, "magnetic_order": "ferrimagnetic", "kind_of_order_is_decided_in_this_method": false}, "notes_on_the_results": {"notes": ["The free electrons' plasma energy is 3.61 eV (3.7 across c and 3.3 along c). The plasmon is given for light polarised across c, where the crystal conducts best. That polarisation's ε₁ first rises through zero at 1.05 eV, but with an ε₂ of 35 that is too damped to count as a plasmon. The lowest zero that is sharp, or has little loss, is the plasmon at 15.13 eV.", "For light polarised across c, the ε₂ of the transitions between bands is already over 1 at 0.3 eV, the lowest energy that is looked at, so no onset is given. A clear window, in which it stays under 1 just above the plasmon, is looked for only where the plasmon lies under 5 eV.", "At 633 nm, depending on the polarisation, it reflects 57% across c and 64% along c, a contrast of 6 points by the unrounded values.", "The absorption of a small sphere of it in water has no strong, clear peak between 0.5 and 5 eV, but rises to 49 μm² per μm³ by 5 eV. The sphere's plasmon needs ε₁ near −3.5 and a small ε₂.", "From 2.43 eV to 3.10 eV, ε₁ is negative for one polarisation and positive for another, and that is the widest of several such stretches. But to count as hyperbolic it has to be larger in size than ε₂ in both, and no such range is 0.05 eV wide. Within that stretch it comes nearest at 2.93 eV, where ε is 1.4 + 14i across c and −1.4 + 13i along c.", "The remaining notes are on the crystal's structure and ground state.", "The magnetic order is undecided, since the lowest states are too close to rank with confidence. DFT often gives a metal weak moments that the real one lacks, so this one's may not be real."]}, "run_times": {"this_property": ["r²SCAN single point with independent-particle optics (8 atoms, 768 k-points, 192-point k-mesh for the optics, 117 bands, k·p interpolation between the k-points, spin-polarised): 4.3 min on 4 vCPUs (Intel Xeon)."]}}